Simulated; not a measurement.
{"series": "Exchange of hydroxide, oxide or water for H₂O₂, to give As(V) with n × peroxide, at a net charge of −1", "what_changes": "the number of ligands, n", "about": "These values are gathered from the members' own records, and the series may have further members that aren't given here. A pair of members is compared in the methods that have both. The methods disagree on it if two put it in opposite orders, each by more than any stated margin, and it's otherwise too close to tell if one is within that margin. Signs are counted likewise. A percentage is null where the mean size is within the margin. Agreement between methods doesn't show that they're right.", "quantities": [{"quantity": "log₁₀ K of exchange, with 12 outer waters", "methods_and_checks": ["Single points in def2-TZVPD and SMD water, with any CCSD(T) in a local approximation (DLPNO) and near its basis limit, on B3LYP-D4's structures and vibrations of the lowest forms that a learned potential proposed, at 25 °C. Any CCSD(T) has ωB97M-V's outer waters. All methods share their arrangements, which scatter by about 6 kJ/mol a solute, so small differences between members may be chance. We found too few measured constants of this sort to check it. As a rough guide, this is the check of our binding constants. Against 553 binding constants that were measured, or follow from measured constants, ωB97M-V's values with 12 outer waters were 2.5 powers of ten off on average (50% of their mean size), with a mean error of +1.8."], "members": [{"member": "n = 1", "note": "[AsO₂(OH)₂]⁻ + H₂O₂ ⇌ [AsO₂(HO₂)(OH)]⁻ + H₂O.", "ωB97M-V": -2.9, "PBE0-D3(BJ)": -3.0, "r²SCAN-D4": -2.9, "CCSD(T)": -2.5}, {"member": "n = 2", "note": "[AsO₂(HO₂)(OH)]⁻ + H₂O₂ ⇌ [AsO₂(HO₂)₂]⁻ + H₂O.", "ωB97M-V": -2.2, "PBE0-D3(BJ)": -2.4, "r²SCAN-D4": -2.5, "CCSD(T)": -1.6}, {"member": "n = 3", "note": "[AsO₂(HO₂)₂]⁻ + H₂O₂ + H₂O ⇌ [As(HO₂)₃(OH)₃]⁻.", "ωB97M-V": -0.6, "PBE0-D3(BJ)": -3.2, "r²SCAN-D4": 0.4, "CCSD(T)": -6.9}], "agreement": {"margin": 0.5, "all methods": {"on_each_member's_sign": {"agree": 2, "disagree": 0, "too_close_to_tell": 1}, "on_each_pair's_order": {"agree": 0, "disagree": 2, "too_close_to_tell": 1}}, "PBE0-D3(BJ) against ωB97M-V": {"on_each_member's_sign": {"agree": 3, "disagree": 0}, "on_each_pair's_order": {"agree": 1, "disagree": 1, "too_close_to_tell": 1}, "mean_difference": -0.967, "mean_absolute_difference_as_percent_of_the_mean_size": 50.9, "mean_absolute_difference_in_changes_between_members_as_percent_of_their_mean_size": 108.7}, "r²SCAN-D4 against ωB97M-V": {"on_each_member's_sign": {"agree": 2, "disagree": 0, "too_close_to_tell": 1}, "on_each_pair's_order": {"agree": 2, "disagree": 0, "too_close_to_tell": 1}, "mean_difference": 0.233, "mean_absolute_difference_as_percent_of_the_mean_size": 22.8, "mean_absolute_difference_in_changes_between_members_as_percent_of_their_mean_size": 56.5}, "CCSD(T) against ωB97M-V": {"on_each_member's_sign": {"agree": 3, "disagree": 0}, "on_each_pair's_order": {"agree": 1, "disagree": 2}, "mean_difference": -1.77, "mean_absolute_difference_as_percent_of_the_mean_size": 128.1, "mean_absolute_difference_in_changes_between_members_as_percent_of_their_mean_size": 300.0}}}, {"quantity": "log₁₀ K of exchange, with no outer waters", "methods_and_checks": ["Single points in def2-TZVPD and SMD water, with any CCSD(T) in a local approximation (DLPNO) and near its basis limit, on B3LYP-D4's structures and vibrations of the lowest forms that a learned potential proposed, at 25 °C. Each species' form was chosen by ωB97M-V, allowing for outer waters, and so needn't be its lowest without them, or in another method. We found too few measured constants of this sort to check it. As a rough guide, this is the check of our binding constants. Against 553 binding constants that were measured, or follow from measured constants, ωB97M-V's values with no outer waters were 9.3 powers of ten off on average (185% of their mean size), with a mean error of +9.3."], "members": [{"member": "n = 1", "note": "[AsO₂(OH)₂]⁻ + H₂O₂ ⇌ [AsO₂(HO₂)(OH)]⁻ + H₂O.", "ωB97M-V": -2.1, "PBE0-D3(BJ)": -2.0, "r²SCAN-D4": -1.0, "LC-ωPBE-D3(BJ)": -2.5, "CCSD(T)": -1.7}, {"member": "n = 2", "note": "[AsO₂(HO₂)(OH)]⁻ + H₂O₂ ⇌ [AsO₂(HO₂)₂]⁻ + H₂O.", "ωB97M-V": -3.6, "PBE0-D3(BJ)": -3.5, "r²SCAN-D4": -2.4, "LC-ωPBE-D3(BJ)": -4.0, "CCSD(T)": -3.0}, {"member": "n = 3", "note": "[AsO₂(HO₂)₂]⁻ + H₂O₂ + H₂O ⇌ [As(HO₂)₃(OH)₃]⁻.", "ωB97M-V": -3.1, "PBE0-D3(BJ)": -3.7, "r²SCAN-D4": -0.5, "LC-ωPBE-D3(BJ)": -4.5, "CCSD(T)": -9.4}], "agreement": {"margin": 0.5, "all methods": {"on_each_member's_sign": {"agree": 2, "disagree": 0, "too_close_to_tell": 1}, "on_each_pair's_order": {"agree": 1, "disagree": 1, "too_close_to_tell": 1}}, "PBE0-D3(BJ) against ωB97M-V": {"on_each_member's_sign": {"agree": 3, "disagree": 0}, "on_each_pair's_order": {"agree": 2, "disagree": 0, "too_close_to_tell": 1}, "mean_difference": -0.133, "mean_absolute_difference_as_percent_of_the_mean_size": 9.1, "mean_absolute_difference_in_changes_between_members_as_percent_of_their_mean_size": 46.7}, "r²SCAN-D4 against ωB97M-V": {"on_each_member's_sign": {"agree": 2, "disagree": 0, "too_close_to_tell": 1}, "on_each_pair's_order": {"agree": 1, "disagree": 0, "too_close_to_tell": 2}, "mean_difference": 1.63, "mean_absolute_difference_as_percent_of_the_mean_size": 55.7, "mean_absolute_difference_in_changes_between_members_as_percent_of_their_mean_size": 100.0}, "LC-ωPBE-D3(BJ) against ωB97M-V": {"on_each_member's_sign": {"agree": 3, "disagree": 0}, "on_each_pair's_order": {"agree": 2, "disagree": 0, "too_close_to_tell": 1}, "mean_difference": -0.733, "mean_absolute_difference_as_percent_of_the_mean_size": 25.0, "mean_absolute_difference_in_changes_between_members_as_percent_of_their_mean_size": 66.7}, "CCSD(T) against ωB97M-V": {"on_each_member's_sign": {"agree": 3, "disagree": 0}, "on_each_pair's_order": {"agree": 2, "disagree": 0, "too_close_to_tell": 1}, "mean_difference": -1.77, "mean_absolute_difference_as_percent_of_the_mean_size": 83.0, "mean_absolute_difference_in_changes_between_members_as_percent_of_their_mean_size": 460.0}}}, {"quantity": "the product's shortest bond from the centre to that ligand, in Å", "methods_and_checks": ["B3LYP-D4 in C-PCM water, with no outer waters. Each species' form was chosen by ωB97M-V, allowing for outer waters, and so needn't be its lowest without them, or in another method."], "members": [{"member": "n = 1", "note": "In [AsO₂(HO₂)(OH)]⁻.", "B3LYP-D4": 1.837}, {"member": "n = 2", "note": "In [AsO₂(HO₂)₂]⁻.", "B3LYP-D4": 1.83}, {"member": "n = 3", "note": "In [As(HO₂)₃(OH)₃]⁻.", "B3LYP-D4": 1.905}]}]}